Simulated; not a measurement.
{"formula": "Y4Ni13C4", "space_group": "Cmmm", "property": "Bader charges", "method": {"name": "r²SCAN, with Bader's analysis of the density", "program": "our DFT code", "known_error": "In our tests on over 100 crystals, our DFT code's and VASP's mean charges of an element differed by 0.01 e in the median, and by about 0.3 e at most, in perchlorates, where our DFT code's match a calculation with all the electrons."}, "notes": ["Sites are numbered by element in the order of the structure's list, and are given only where an element's atoms differ by 0.05 e or more.", "A Bader charge is not an oxidation state: in a salt it's usually smaller, and in an alloy it also counts how the atoms share the space.", "Our own script averages the atoms' charges, and gives any maximum of the density on a bond between two like atoms of a non-metal or metalloid to those atoms.", "Electrons between the atoms, as in an electride, count as an atom's unless the density has a maximum there."], "caution": "The crystal's structure or ground state is in some doubt; see the notes after the results.", "structure": {"cell": {"a": 11.656, "b": 11.897, "c": 3.841}, "sites": [["Y", "4g", 0.1521, 0, 0], ["Y", "4i", 0, 0.3115, 0], ["Ni", "2c", 0.5, 0, 0.5], ["Ni", "4e", 0.25, 0.25, 0], ["Ni", "4g", 0.3774, 0, 0], ["Ni", "8q", 0.108, 0.1769, 0.5], ["Ni", "8q", 0.1819, 0.3917, 0.5], ["C", "4f", 0.25, 0.25, 0.5], ["C", "4j", 0, 0.0572, 0.5]], "relaxed_in": "r²SCAN", "starting_structure": "a calculated one from the Materials Project"}, "values": {"mean_charges_e": {"Y": 1.72, "Ni": -0.22, "C": -1.0}, "charges_of_unlike_sites_e": {"Y1": 1.77, "Y2": 1.67, "Ni1": -0.37, "Ni2": 0.01, "Ni3": -0.48, "Ni4": -0.19, "Ni5": -0.2, "C1": -1.1, "C2": -0.9}, "mean_basin_volumes_Å3": {"Y": 14.0, "Ni": 13.2, "C": 9.5}}, "ground_state": {"method": "r²SCAN", "program": "our DFT code", "energy_above_hull_meV_per_atom": 8, "magnetic_order": "antiferromagnetic", "kind_of_order_is_decided_in_this_method": false}, "notes_on_the_results": {"notes": ["The remaining notes are on the crystal's structure and ground state.", "The magnetic order is undecided, since the lowest states are too close to rank with confidence. Only some starts reach its moments, and DFT often gives such a metal moments that the real one lacks, so this one's may not be real."]}, "run_times": {"this_property": ["Our DFT code, r²SCAN single point with Bader charges (42 atoms, 162 k-points, spin-polarised): 3.1 min on 16 vCPUs (AMD EPYC)."]}}